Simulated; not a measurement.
{"formula": "CoAuS2", "space_group": "R-3m", "property": "Seebeck coefficient against doping and temperature", "of": {"carriers": "holes"}, "method": {"name": "Boltzmann equation at a constant relaxation time, on HSE06's bands with spin–orbit coupling, as our own script fitted them to its levels and r²SCAN's", "program": "The DFT code and BoltzTraP2 26.3.1", "known_error": "In our tests on 16 doped crystals with gaps under 1 eV in r²SCAN, it missed 66 measured coefficients by 20 μV/K in the median, and nine in ten by under 70."}, "notes": ["Each mass is that of one parabolic band with as many holes and the same conductivity or Seebeck coefficient.", "The values without an axis are for grains of all orientations side by side.", "While one sign of carrier conducts, the coefficient depends on how the relaxation time changes with energy, and not on its length. The second set of values has scattering in proportion to the density of states, which in doped crystals missed measurements by more, nearly always falling short, and sometimes had the wrong sign.", "Doping only moves the Fermi level in the static crystal's bands, which is crude at 10²¹ per cm³. Phonon drag and polarons are left out, and whether the crystal can be so doped or so heated isn't calculated.", "The remaining notes are on the crystal's structure and ground state.", "With spin–orbit coupling a gap in r²SCAN is usually too narrow, so it needn't be nearer the real one than the gap without."], "caution": "Some of these results are doubtful; see the notes after them.", "structure": {"cell": {"a": 3.358, "c": 20.705}, "sites": [["Co", "3a", 0, 0, 0], ["Au", "3b", 0, 0, 0.5], ["S", "6c", 0, 0, 0.3883]], "relaxed_in": "r²SCAN", "starting_structure": "a calculated one from the Open Quantum Materials Database"}, "values": {"net_doping_per_cm3": [1e+18, 1e+19, 1e+20, 1e+21], "seebeck_coefficient_microvolt_per_K": {"300 K": [422, 231, 90, 36], "600 K": [535, 340, 172, 70], "900 K": [596, 416, 234, 103]}, "seebeck_coefficient_with_scattering_by_density_of_states_microvolt_per_K": {"300 K": [366, 177, 41, 19], "600 K": [459, 264, 97, 36], "900 K": [519, 326, 147, 50]}, "seebeck_coefficient_by_axis_microvolt_per_K": {"a": {"300 K": [420, 229, 91, 38], "600 K": [536, 342, 176, 75], "900 K": [603, 422, 241, 112]}, "c": {"300 K": [426, 234, 89, 31], "600 K": [533, 338, 166, 60], "900 K": [586, 406, 222, 85]}}, "conductivity_over_relaxation_time_1e18_per_ohm_m_s": {"300 K": [0.047, 0.46, 4.0, 36], "600 K": [0.042, 0.41, 3.9, 35], "900 K": [0.04, 0.39, 3.8, 35]}, "conductivity_over_relaxation_time_by_axis_1e18_per_ohm_m_s": {"a": {"300 K": [0.043, 0.42, 3.6, 35], "600 K": [0.038, 0.38, 3.5, 35], "900 K": [0.037, 0.36, 3.5, 35]}, "c": {"300 K": [0.054, 0.54, 4.9, 37], "600 K": [0.049, 0.49, 4.6, 36], "900 K": [0.046, 0.45, 4.3, 35]}}, "undoped_seebeck_coefficient_microvolt_per_K": {"600 K": -166, "900 K": -138}, "undoped_seebeck_coefficient_with_scattering_by_density_of_states_microvolt_per_K": {"600 K": 706, "900 K": 468}, "undoped_seebeck_coefficient_by_axis_microvolt_per_K": {"a": {"600 K": -112, "900 K": -107}, "c": {"600 K": -241, "900 K": -184}}, "undoped_conductivity_over_relaxation_time_1e18_per_ohm_m_s": {"600 K": 8e-05, "900 K": 0.0073}, "undoped_conductivity_over_relaxation_time_by_axis_1e18_per_ohm_m_s": {"a": {"600 K": 6.9e-05, "900 K": 0.0065}, "c": {"600 K": 0.0001, "900 K": 0.009}}, "undoped_carriers_of_each_sign_per_cm3": {"600 K": 890000000000000.0, "900 K": 8.7e+16}, "fermi_level_below_the_valence_band_top_eV": {"300 K": [-0.06, 0.01, 0.12, 0.4], "600 K": [-0.18, -0.06, 0.09, 0.39], "900 K": [-0.33, -0.15, 0.05, 0.37]}, "conductivity_mass_in_electron_masses": {"300 K": [0.6, 0.61, 0.7, 0.79], "600 K": [0.67, 0.68, 0.72, 0.8], "900 K": [0.72, 0.72, 0.75, 0.81]}, "seebeck_mass_in_electron_masses": {"300 K": [0.57, 0.58, 0.69, 1.2], "600 K": [0.69, 0.7, 0.81, 1.2], "900 K": [0.84, 0.85, 0.92, 1.2]}, "highest_power_factor_over_relaxation_time_1e10_W_per_m_K2_s": {"300 K": 4.8, "600 K": 17, "900 K": 37}, "doping_at_that_power_factor_per_cm3": {"300 K": 6e+20, "600 K": 8e+20, "900 K": 1e+21}, "seebeck_coefficient_at_that_power_factor_microvolt_per_K": {"300 K": 49, "600 K": 80, "900 K": 103}, "with_a_coefficient_of_at_least_100_microvolt_per_K": {"highest_power_factor_over_relaxation_time_1e10_W_per_m_K2_s": {"300 K": 3.2, "600 K": 17}, "doping_at_that_power_factor_per_cm3": {"300 K": 8e+19, "600 K": 4e+20}, "seebeck_coefficient_at_that_power_factor_microvolt_per_K": {"300 K": 101, "600 K": 101}}, "gap_of_these_bands_eV": 1.19}, "ground_state": {"method": "r²SCAN", "program": "dft", "energy_above_hull_meV_per_atom": 0, "magnetic_order": "none"}, "notes_on_the_results": {"notes": ["The bands are r²SCAN's, corrected by a fit to HSE06's own levels at 62 k-points. Near the edges the fit misses a point that is left out of it by about 5 meV, on average.", "The bands have a gap of 1.19 eV, against a gap of 0.47 eV in r²SCAN with spin–orbit coupling.", "Within 0.3 eV of their top, the valence bands have maxima at the zone-boundary point k = (0, 0, 1.5) (one valley) and at the zone-boundary point k = (0, 0, 1.5) (one valley, 0.19 eV lower). Here k is in the reciprocal axes of the conventional cell. Valleys with a barrier of under 15 meV between them count as one. Where two bands cross, the interpolation can make the crossing look like a valley.", "The sums count the calculated bands' states within 1.2 eV of the band edges, with BoltzTraP2's limit on the Fermi function's argument (fd._FD_XMAX) set to 60. For the second set, our script finds the mean squared velocity at each energy in bins of 0.005 meV, on up to eight randomly shifted k-meshes.", "BoltzTraP2 interpolated the bands from 440 k-points that symmetry leaves distinct, and misses further points near the edges by about 1 meV. As a check, the sums were repeated with those further points in the interpolation, with other random shifts. That changes the given tables of Seebeck coefficients and conductivities by 2% or less, with a coefficient's size taken as at least 86 μV/K and at most 500.", "The undoped crystal's own electrons and holes change the coefficient by 10 μV/K or more up to 10¹⁸ per cm³ at 900 K, and the second set's often at heavier doping and lower temperature too. Those values hang on the gap, and on giving electrons and holes the same relaxation time.", "The undoped values hang on the gap, and the coefficient above all on the assumption that electrons and holes have the same relaxation time. At 600 and 900 K the two sets disagree even in its sign, so the bands alone don't settle it. At 600 and 900 K they hold only for a perfect crystal, since a real one's defects can outnumber so few carriers. At 300 K so few carriers cross the gap that they aren't given.", "The highest power factor is sought among the dopings of 10¹⁷ to 10²¹ per cm³ that give the coefficient the carriers' own sign, and leave the Fermi level within 0.5 eV of the gap. At 900 K it is still rising at one of those limits. At 300 and 600 K its coefficient is under 100 μV/K in size, so the carriers' own conduction of heat would leave a poor thermoelectric.", "The remaining notes are on the crystal's structure and ground state.", "At its size, the gap in r²SCAN is typically 20 to 40% too narrow, by our tests, and can be under half the real one."]}, "run_times": {"this_property": ["r²SCAN+SOC single point with band energies, 4 runs (4 atoms, 338 k-points): from 7 s (bands at 31 k-points) to 27 s (bands at 80 k-points) on 4 vCPUs, summing to 69 s.", "r²SCAN+SOC single point with band energies, 2 runs (4 atoms, 338 k-points): 12 s (bands at 133 k-points) and 22 s (bands at 230 k-points) on 16 vCPUs (Intel Xeon).", "Gaussian-process model of a hybrid's correction to the bands, 3 runs: 2 s each on 4 vCPUs (AMD EPYC), summing to 6 s.", "HSE06+SOC single point with band energies, 2 runs (4 atoms, 100 k-points, light settings): 41 s (bands at 20 k-points) and 62 s (bands at 28 k-points) on 16 vCPUs (Intel Xeon).", "BoltzTraP2, band interpolation and Boltzmann transport, 2 runs (4 atoms, 4 bands): 15 s (440 irreducible k-points) and 15 s (480 irreducible k-points) on 4 vCPUs (Intel Xeon).", "BoltzTraP2, band interpolation and search for valleys (4 atoms, 4 bands, 440 irreducible k-points): 7 s on 4 vCPUs (AMD EPYC).", "Together these used 44 vCPU-minutes."]}}